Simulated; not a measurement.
{"formula": "Sr2IrIn8", "space_group": "P4/mmm", "property": "Bader charges", "method": {"name": "r²SCAN, with Bader's analysis of the density", "program": "our DFT code", "known_error": "In our tests on over 100 crystals, our DFT code's and VASP's mean charges of an element differed by 0.01 e in the median, and by about 0.3 e at most, in perchlorates, where our DFT code's match a calculation with all the electrons."}, "notes": ["Sites are numbered by element in the order of the structure's list, and are given only where an element's atoms differ by 0.05 e or more.", "A Bader charge is not an oxidation state: in a salt it's usually smaller, and in an alloy it also counts how the atoms share the space.", "Our own script averages the atoms' charges, and gives any maximum of the density on a bond between two like atoms of a non-metal or metalloid to those atoms.", "Electrons between the atoms, as in an electride, count as an atom's unless the density has a maximum there.", "The values leave out spin–orbit coupling."], "values": {"mean_charges_e": {"Sr": 1.24, "Ir": -1.37, "In": -0.14}, "charges_of_unlike_sites_e": {"In1": -0.37, "In2": -0.47, "In3": 0.14}, "mean_basin_volumes_Å3": {"Sr": 18.8, "Ir": 25.9, "In": 27.4}}, "structure": {"cell": {"a": 4.753, "c": 12.507}, "sites": [["Sr", "2g", 0, 0, 0.3043], ["Ir", "1a", 0, 0, 0], ["In", "2e", 0, 0.5, 0.5], ["In", "2h", 0.5, 0.5, 0.3006], ["In", "4i", 0, 0.5, 0.1173]], "relaxed_in": "r²SCAN", "starting_structure": "a calculated one from the Alexandria database"}, "ground_state": {"method": "r²SCAN", "program": "our DFT code", "energy_above_hull_meV_per_atom": 57, "magnetic_order": "none"}, "run_times": {"this_property": ["Our DFT code, r²SCAN single point with Bader charges (11 atoms, 324 k-points): 32 s on 4 vCPUs (AMD EPYC)."]}}